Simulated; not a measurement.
{"formula": "Cd2PaPuO8", "space_group": "Cmmm", "property": "orbital make-up of the electronic states", "method": {"name": "r²SCAN, with Löwdin's projections of the states", "program": "our DFT code", "known_error": "In our tests on 61 crystals, our DFT code and VASP agreed within 0.05 eV on a centre and 1 point on a share nine times in ten, but another choice of orbitals often changes a share by 10 to 60% of itself, and typically moves a centre by 0.1 eV, or by 0.3 for an early metal's d and 0.7 for a metal's p."}, "notes": ["Our DFT code projects the states on free atoms' orbitals, made orthogonal by Löwdin's method, and our own script averages over energy, so counts and shares are approximate.", "A shell's centre is the mean energy of the middle 80% of its filled states, over all its element's atoms, and its marks are the means around their 10% and 90% points. Its count includes its share of the bonds, so a formally empty shell has one too.", "What a shell has below the lowest energy that is counted, as in the 2s bands of N, O and F, is left out, so its count can be short.", "In our tests against measurement (in arXiv:1505.05245 and arXiv:2007.11150), r²SCAN put the d states of Zn and Cd 1.6 to 3.2 eV too high.", "Energies are from the valence-band top, and states are counted down to −12 eV, or −17 for Cd 4d. A shell may have gaps between its marks, so its centre is a mean and needn't be a level. Weight in a distant band can pull a mark far out, and the centre too.", "In reality the 5f states of Pa and Pu are much changed by spin–orbit coupling and by correlation, which are left out, so their figures are only a rough guide.", "The shares of the highest filled and the lowest empty state are means over any states that are degenerate with them. Those within 0.3 eV can differ, since a flatter band nearby can outweigh that state.", "The rest of the states lies in shells that aren't named, such as most elements' outer s, or in no orbital, as between the atoms. Most metals' empty p shells aren't projected on, so their neighbours' counts and shares take in part of that weight.", "The d shells of Pa and Pu are wide enough to take in part of the neighbours' states, so their weight in the filled states can be too high.", "The remaining notes are on the crystal's structure and ground state.", "Few compounds of Pa have been made, so a missing competing phase is likelier than usual.", "A partly filled 5f shell has several states in r²SCAN, and a calculation can end in one that is up to 0.1 eV per atom above the lowest, with another gap and another ranking of the magnetic orders.", "r²SCAN puts the filled 5f levels of plutonium too high and the empty ones too low, so the real gap may be much wider than r²SCAN's, as it was by 1.5 to 2 eV in our tests of three dioxides.", "With spin–orbit coupling a gap in r²SCAN is usually too narrow, so it needn't be nearer the real one than the gap without.", "r²SCAN can choose the wrong magnetic order, or give one to a crystal that really has none."], "caution": "The crystal's structure or ground state is in some doubt; see the notes after the results.", "structure": {"cell": {"a": 6.889, "b": 7.08, "c": 7.047}, "sites": [["Cd", "4k", 0, 0, 0.2496], ["Pa", "2b", 0.5, 0, 0], ["Pu", "2c", 0.5, 0, 0.5], ["O", "4g", 0.2081, 0, 0], ["O", "4h", 0.2239, 0, 0.5], ["O", "8n", 0, 0.3191, 0.2706]], "relaxed_in": "r²SCAN", "starting_structure": "a calculated one from the Alexandria database"}, "values": {"filled_shells": {"Cd 4d": {"electrons_per_atom": 9.9, "centre_eV": -6.4, "lower_mark_eV": -6.7, "upper_mark_eV": -4.7}, "Pa 6d": {"electrons_per_atom": 1.5, "centre_eV": -2.99, "lower_mark_eV": -4.9, "upper_mark_eV": -1.4}, "Pa 5f": {"electrons_per_atom": 1.6, "centre_eV": -1.56, "lower_mark_eV": -3.4, "upper_mark_eV": -0.2}, "Pu 6d": {"electrons_per_atom": 1.6, "centre_eV": -3.58, "lower_mark_eV": -5.1, "upper_mark_eV": -2.0}, "Pu 5f": {"electrons_per_atom": 4.7, "centre_eV": -1.99, "lower_mark_eV": -3.6, "upper_mark_eV": -0.7}, "O 2p": {"electrons_per_atom": 4.6, "centre_eV": -2.32, "lower_mark_eV": -4.5, "upper_mark_eV": -0.7}}, "shares_within_0.3_eV_of_the_valence_band_top_percent": {"O 2p": 71, "Pa 5f": 13, "Cd 4d": 4, "Pu 5f": 2, "Pa 6d": 1, "the rest": 9}, "shares_within_0.3_eV_of_the_conduction_band_bottom_percent": {"Pu 5f": 74, "O 2p": 20, "Pa 5f": 3, "Pa 6d": 1, "the rest": 3}, "shares_of_the_highest_filled_state_percent": {"O 2p": 70, "Pa 5f": 18, "Cd 4d": 1, "Pu 5f": 1, "the rest": 9}, "shares_of_the_lowest_empty_state_percent": {"Pu 5f": 79, "O 2p": 12, "Pa 5f": 1, "Pa 6d": 1, "the rest": 7}}, "ground_state": {"method": "r²SCAN", "program": "our DFT code", "energy_above_hull_meV_per_atom": 43, "magnetic_order": "antiferromagnetic"}, "notes_on_the_results": {"notes": ["The remaining notes are on the crystal's structure and ground state.", "The ground state's moments on plutonium are the spins alone, without the orbital moments that spin–orbit coupling brings. The real moments on plutonium, and their order, may be quite different, or they may vanish."]}, "run_times": {"this_property": ["Our DFT code, r²SCAN single point with density of states (24 atoms, 45 k-points, 539-point k-mesh for the density of states, spin-polarised): 39 s on 16 vCPUs (AMD EPYC)."]}}